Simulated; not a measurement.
{"formula": "Fr2CoCrS4", "space_group": "Fddd", "property": "band gap", "method": {"name": "HSE06, without phonons or spin–orbit coupling, but for the values that name the coupling", "program": "dft", "known_error": "In our tests on 44 magnetic insulators of 3d metals, HSE06 missed the measured gap, mostly an edge of absorption, by 0.7 eV on average, and was usually too wide."}, "notes": ["The least direct gap is taken within one spin.", "HSE06 can open a false gap in a magnetic chalcogenide, pnictide or intermetallic compound of V, Cr, Fe, Co or Ni that is really a metal, or make a real gap far too wide: in one of our tests three times the measured one.", "That is with the moments along c, and is only an estimate, since a magnet's band edges may be other states in the two methods.", "Coordinates of k are in the reciprocal axes of the conventional cell.", "The remaining notes are on the crystal's structure and ground state.", "Nearly all the compounds of Fr from which the hull is built are copies of like elements' compounds, so a missing competing phase is likelier than usual.", "r²SCAN's large moments can open a gap in a chalcogenide or pnictide of Fe, Co or Ni that is really a metal, as FeSe is, though a real gap may also be over twice as wide.", "r²SCAN+rVV10 can choose the wrong magnetic order, or give one to a crystal that really has none."], "caution": "The crystal's structure or ground state is in some doubt; see the notes after the results.", "structure": {"origin_choice": 2, "cell": {"a": 5.412, "b": 14.057, "c": 24.832}, "sites": [["Fr", "16g", 0.125, 0.125, 0.4483], ["Co", "8a", 0.125, 0.125, 0.125], ["Cr", "8b", 0.125, 0.125, 0.625], ["S", "32h", 0.1173, 0.289, 0.9253]], "relaxed_in": "r²SCAN+rVV10", "starting_structure": "a guess, made by putting other elements into another crystal's structure, with its cell estimated from like compounds, by learned potentials and a fit to DFT's volumes"}, "values": {"band_gap_eV": 1.24, "gap_type": "indirect", "valence_top_at": "near k = (0.33, 1, 1)", "conduction_bottom_at": "zone-boundary point k = (0, 1, 0)", "least_direct_gap_eV": 1.76, "least_direct_gap_at": "zone-boundary point k = (0, 1, 0)", "band_gap_with_spin_orbit_eV": 1.24}, "ground_state": {"method": "r²SCAN+rVV10", "program": "dft", "energy_above_hull_meV_per_atom": 0, "band_gap_eV": 0.1, "band_gap_with_spin_orbit_eV": 0.1, "magnetic_order": "ferrimagnetic", "kind_of_order_is_decided_in_this_method": false}, "notes_on_the_results": {"notes": ["Both edges belong to the minority spin.", "HSE06 was started in more than one way, since it can stay in whichever state of an open shell it begins with.", "The run that is given began from a filling of the orbitals that a search in PBEsol+U had found, with a U on the d or f orbitals in its semilocal first stage alone.", "It ends 35 meV per atom below the state that HSE06 reaches from r²SCAN+rVV10's moments alone, on the same structure.", "Its run allowed the orbitals less symmetry than the structure, which wasn't relaxed in that state.", "If they have broken that symmetry, a distortion would probably widen the gap, and an edge may lie at only some of the k-points that the structure makes equivalent.", "HSE06's band edges weren't sought beyond its k-mesh and the semilocal bands' valleys, so the gap may be narrower.", "Spin–orbit coupling doesn't change the gap in r²SCAN+rVV10 on this structure, and so is taken not to change HSE06's.", "The coupling changes the ground state's gap by at most a third, and on average narrows its direct gaps by under a third of the least one, so the bands are taken not to be inverted by it.", "The remaining notes are on the crystal's structure and ground state.", "The magnetic order is undecided, since the lowest states are too close to rank with confidence."]}, "run_times": {"this_property": ["HSE06 single point with band energies (16 atoms, 12 k-points, bands at 5 k-points, spin-polarised): 48 s on 32 vCPUs (Intel Xeon).", "PBEsol+U single point (16 atoms, 5 k-points, spin-polarised): 54 s on 4 vCPUs (Intel Xeon).", "PBEsol+U single point, 3 runs (16 atoms, 5 k-points, spin-polarised): 13 to 17 s each on 16 vCPUs (Intel Xeon), summing to 47 s.", "PBEsol+U search for the lowest filling of the orbitals (16 atoms, 5 k-points, spin-polarised, light settings): 5.1 min on 4 vCPUs (Intel Xeon).", "HSE06 single point with band energies, 2 runs (16 atoms, 12 k-points, spin-polarised): 20 min (bands at 9 k-points) and 24 min (bands at 5 k-points) on 32 vCPUs (Intel Xeon).", "Together these used 24 vCPU-hours."]}}